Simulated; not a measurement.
{"step": "Ni(CH2CHCH2)2* → Ni(CH2CHCH2)* + CH2CHCH2*", "covered_by": "CH2CHCH2*, 2 in the cell, or 2.1 a nm²", "face": "NiAl(110)", "about": "Part of a network of reactions for the thermal atomic layer deposition of NiAl on itself. The slab was cut from the crystal at rev-vdW-DF2's lattice (a = 2.881 Å), and is 6.2 Å thick, with its lowest 50% of atoms held and Al and Ni outermost. In rev-vdW-DF2 it had the lowest surface energy of 8 endings of 5 low-index faces that aren't polar, each in its smallest cell, at chemical potentials midway between those of the film's equilibria with its two neighbouring solids. In rev-vdW-DF2's tests of this slab with Cl, CO and an adatom, a finer k-mesh than the energies' moved an energy of adsorption by up to 0.02 eV (1.2%), a wider cell (where the site was the same) by 0.01 eV (1.1%), and more held layers by 0.04 eV (2.9%), where the percentages are of those energies' mean size.", "method": "Plane-wave PAW DFT in our DFT code. rev-vdW-DF2 made the structures and vibrations, from starts that learned potentials proposed, and r²SCAN+rVV10, optB88-vdW and RPBE are single points on those structures. optB88-vdW is close kin to rev-vdW-DF2, so their agreement shows little. RPBE has no dispersion, so it binds large fragments too weakly, to the slab and to each other. A star marks what is adsorbed. Energies are electronic, with no zero-point energy unless they say so. PET-MAD ran with D3 dispersion. The slab is Al32Ni32, with its lowest 32 atoms held, in a cell of 0.94 nm² by 25 Å, with a dipole correction. Its k-mesh is 2×2 shifted for structures and 3×3 for energies, which are extrapolated from a Gaussian smearing of 0.2 eV. Each energy had a search for lower electronic states. rev-vdW-DF2's also tested for a magnet, and the other methods have spin only where it found one. In a bond or a structure the slab's atoms are marked (s) and the layer's (l), and z is from the slab's highest atom under the layer alone. Atoms count as bonded within 1.22 times the sum of their covalent radii plus 0.1 Å, and hollows of different stacking aren't told apart. Wavenumbers are with the slab held still, so by the reduced mass the stretch of a bond to one of its atoms is too low, by up to about half where that atom is much the lighter. The layer is held still too, so the stretch of a heavy atom's bond to one of its light atoms can be several times too low. The layer's copies are spectators, and whatever the equation names is added to them. Every structure has that same count, which stay whole on the slab but are arranged anew, and its energy is taken against the layer alone, as its own search arranged it, which needn't be the lowest way. What is added can squeeze the spectators into the rest of a small cell, which can cost more than on a wide face at this coverage. Only a metal atom that is added, bare or in a complex, may bond to spectators, and not if one of its ligands is their like. Any other bond to one counts as another species, and so as another step. Whether such a layer would form, or last at a process's temperature, isn't tested here. Each reactant and product is at its lowest found, in a cell of its own with the whole layer. But Ni(CH2CHCH2)2* was sought by landing the free molecule, so a lower form may lie behind a barrier. A path may pass through such a form, and the values still count from the given one.", "the_layer_alone_in_rev-vdW-DF2": {"copies_by_their_bonds": {"C to 1 Ni (×3)": 1, "C to 1 Al; C to 1 Ni (×2)": 1}}, "search": "The learned potential PET-MAD began 32 scans, tried tops in 80 further arrangements of the spectators, and refined the lowest. DFT tried 3 of its lowest paths, and a lower one may exist. Moves between sites, of the spectators too, are taken to be faster than the step.", "known_errors": ["Against 15 barriers of small molecules on Ru, Rh, Ir and NiAl, derived from measurements (three are those of functionals that match molecular beams, one of them RPBE), the mean absolute error was 0.41 eV (46% of the mean size) in rev-vdW-DF2, 0.50 (55%) in r²SCAN+rVV10, 0.35 (39%) in optB88-vdW and 0.16 (18%) in RPBE. On average rev-vdW-DF2 put the 7 from the gas 0.56 eV (77%) too low, the 5 splittings on the surface 0.29 eV (31%) too low and the 3 recombinations 0.28 eV (22%) too high. In rev-vdW-DF2, 29 differences between them of over 0.2 eV (0.87 on average) were 58% off, and 86% had the right sign. So rev-vdW-DF2 missed our pass mark (0.2 eV and 25%, with differences under 50% off and 85% right in sign). RPBE met it. Trends between faces are barely tested. No measured case had a halogen, a precursor or a large ligand, or was on Mo or a silicide.", "In all 26 whole reactions that were checked against tabulated enthalpies (of metal halides, carbonyls and RuO₄), all four methods put the way from the gaseous precursor to the film too far uphill, by a mean 1.6 to 1.9 eV a molecule (47% to 57% of the mean size). Their spread doesn't show this error, and how it's shared among the steps is unknown.", "That check is of clean faces. Among spectators only two values were checked, water's binding among O on Ru and CO's barrier to burning among O on Rh (with 0.44 of a layer, against the measured 0.5), and the mean absolute error was 0.18 eV (20% of the mean size) in rev-vdW-DF2, 0.33 (37%) in r²SCAN+rVV10, 0.18 (21%) in optB88-vdW and 0.27 (30%) in RPBE. These are too few for a pass.", "A lower arrangement may exist. A fragment that is no step's reactant has seldom had such a start.", "Of 161 random states and tops on covered faces, a search twice as long from another seed found one lower by over 0.1 eV for 29 (18%), by 1.12 eV at most, and only a higher one for 25. It found one for 1 of the 2 that had none.", "In 14 random cases with no spin in the narrower cells, VASP's r²SCAN+rVV10 gave the saddles' heights over their two ends within 0.008 eV of this program's on average (1.0% of their mean size), and 0.04 eV at worst."], "outcome": "The top is a saddle that was converged on DFT's forces, with a negative curvature along its mode. DFT relaxations from its two sides gave the structures before and after it. Those could stop at 0.05 eV/Å, so either may be a shelf and no true minimum.", "top_above_the_reactants_eV": {"covered": {"rev-vdW-DF2": 0.36, "r²SCAN+rVV10": 0.31, "optB88-vdW": 0.31, "RPBE": 0.18, "range": "0.18 eV, 62% of their mean size (0.05 eV without RPBE)"}, "clean": {"rev-vdW-DF2": 0.13, "r²SCAN+rVV10": 0.22, "optB88-vdW": 0.04, "RPBE": -0.07}}, "top_above_the_free_molecule_eV": {"covered": {"rev-vdW-DF2": -0.43, "r²SCAN+rVV10": -0.58, "optB88-vdW": -0.56, "RPBE": 1.37, "range": "1.95 eV, 265% of their mean size (0.15 eV without RPBE)", "signs": "differ, but only by RPBE's"}, "clean": {"rev-vdW-DF2": -0.84, "r²SCAN+rVV10": -0.87, "optB88-vdW": -0.96, "RPBE": 0.49}}, "rise_of_the_top_from_the_clean_face_eV": {"rev-vdW-DF2": 0.41, "r²SCAN+rVV10": 0.3, "optB88-vdW": 0.4, "RPBE": 0.88, "range": "0.58 eV, 117% of their mean size (0.11 eV without RPBE)", "signs": "agree"}, "entrance": "PET-MAD pressed the molecule through the layer onto the slab and lifted it off in several ways, and DFT relaxed only the highest point of the lowest one or two, with the height of its centre held and springs that keep its bonds from stretching far, which can raise it. A point whose layer then moved by over 0.8 Å is passed over, so the easiest way in may be lower. It lay 4.8 Å from the slab, and at -0.24 eV against the free molecule in rev-vdW-DF2. So no clear barrier over the gas was seen, but the potential may hide one further in.", "rates": {"about": "By transition-state theory, at kT/h over the highest in free energy of the top and the two sides, with no tunnelling, diffusion or count of equivalent paths. Where two fragments meet, a constant is per site, and is to be multiplied by both coverages. The adsorbate's atoms vibrate harmonically on a rigid slab, with imaginary modes and those under 50 cm⁻¹ raised to that, which understates the entropy of what is loosely bound. They leave out the layer's own vibrations and the entropy of its arrangements. The products apart have no energy here, so no rise to them is counted.", "°C": [200, 300, 400], "forward": {"rev-vdW-DF2_zero_point_change_to_the_top_eV": -0.02, "rev-vdW-DF2_prefactor_over_the_top_at_300_°C_per_s": "3.7e+13", "log10_rate_constant_per_s": {"rev-vdW-DF2": [9.9, 10.6, 11.1], "r²SCAN+rVV10": [10.4, 11.0, 11.4], "optB88-vdW": [10.4, 11.0, 11.4], "RPBE": [11.8, 12.2, 12.4], "range": [1.9, 1.6, 1.3], "range_without_RPBE": [0.5, 0.4, 0.3]}}, "from_the_gas": {"about": "Of an ideal gas that is trapped at every collision, and then either leaves or takes this step, on 15 sites a nm². It assumes a free way to where the path begins, which may be a ready hole in the layer, so the real chance may be orders of magnitude lower.", "collisions_per_site_and_s_at_10_Pa": [6800.0, 6200.0, 5700.0], "log10_chance_per_collision_if_the_way_in_is_free": {"rev-vdW-DF2": [-0.3, -0.8, -1.1], "r²SCAN+rVV10": [0.0, -0.1, -0.3], "optB88-vdW": [0.0, -0.1, -0.4], "RPBE": [-19.2, -16.5, -14.6], "range": [19.2, 16.4, 14.3], "range_without_RPBE": [0.3, 0.7, 0.8]}}}, "in_rev-vdW-DF2": {"apart": {"Ni(CH2CHCH2)2*": "Ni to 2 Al and 2 Ni; C to 1 Al (×2)"}, "along_the_path": {"before": {"eV_against_the_top_on_the_structures_mesh": -0.36, "parting_Ni1–C2_Å": 2.09, "bonded": "Ni to 2 Al and 2 Ni; C to 1 Al (×2)"}, "top": {"eV_against_the_top_on_the_structures_mesh": 0.0, "parting_Ni1–C2_Å": 2.98, "bonded": "Ni to 2 Al and 2 Ni; C to 1 Al"}, "after": {"eV_against_the_top_on_the_structures_mesh": -0.33, "parting_Ni1–C2_Å": 4.42, "bonded": "Ni to 2 Al and 2 Ni; C to 1 Al and 1 Ni; H to 1 Ni"}}, "at_the_top": {"bonds_to_the_slab_Å": {"Ni1–Ni(s)": [2.41, 2.5], "Ni1–Al(s)": [2.54, 2.72], "C7–Al(s)": [2.14]}, "own_bonds_Å": {"C2–C5": 1.35, "C5–C7": 1.48, "Ni1–C10": 2.09, "Ni1–C13": 2.01, "C10–C13": 1.4, "Ni1–C15": 2.11, "C13–C15": 1.42}, "bader_charge_e": -0.99, "bader_charges_e": {"Ni1": -0.03, "C2": -0.08, "C5": -0.04, "C7": -0.55, "C10": -0.14, "C13": -0.08, "C15": -0.17}, "work_function_eV": {"the_layer_alone": 4.02, "with_it": 3.8}, "wavenumbers_cm-1": "114i 73 83 88 106 114 127 137 152 193 241 276 305 331 391 438 491 538 627 658 704 802 826 844 901 922 927 953 984 1012 1035 1151 1197 1228 1276 1337 1381 1399 1448 1486 1579 2750 2938 2992 3029 3035 3065 3091 3093 3125 3173", "to_the_nearest_spectators_Å": ["H3–H(l) 1.79", "C15–H(l) 2.54"], "structure_Å": "Ni1 0.00 0.00 1.69; C2 -2.20 -1.09 3.37; H3 -2.52 -2.10 3.12; H4 -1.49 -1.00 4.18; C5 -2.77 -0.01 2.79; H6 -2.41 0.98 3.10; C7 -3.88 -0.04 1.81; H8 -4.68 -0.74 2.10; H9 -4.38 0.96 1.76; C10 0.80 1.51 2.90; H11 0.21 2.36 3.25; H12 1.70 1.75 2.34; C13 0.68 0.28 3.56; H14 -0.07 0.18 4.35; C15 1.33 -0.88 3.07; H16 2.34 -0.79 2.65; H17 1.10 -1.84 3.53; Al(s) -1.58 1.34 -0.07; Al(s) 1.61 -1.02 0.01; Ni(s) -0.84 -1.04 -0.31; Ni(s) 0.83 1.33 -0.26; Al(s) -3.30 -0.96 -0.04; H(l) -3.37 -3.18 1.98; H(l) 2.53 -3.00 2.33"}}, "notes": ["Where a top lies below the reactants or the products, the barrier is only the rise to the higher of those.", "In RPBE the reactant lies above the free molecule at this structure, so barriers and rates from that state mean little there."], "run_times": ["a search for a fragment's layers with the learned potential PET-MAD (144 atoms): 3,710 s on 16 vCPUs (Intel Xeon).", "anneals by molecular dynamics, and relaxations with a learned potential, and not DFT (80 atoms): 106 s on one shared H100.", "relaxations with a learned potential, and not DFT (80 atoms): 2 s on one shared H100.", "rev-vdW-DF2 relaxation of a slab in our DFT code, 5 runs (80 atoms): 55 to 319 s each on 16 vCPUs (AMD EPYC, Intel Xeon).", "rev-vdW-DF2 single point on a slab in our DFT code, with a search for lower electronic states, 3 runs (80 to 97 atoms): 25 to 218 s each on 16 vCPUs (AMD EPYC, Intel Xeon).", "a search for a fragment's poses with the learned potential PET-MAD (81 atoms): 449 s on 16 vCPUs (AMD EPYC).", "a search for a step's saddles with the learned potential PET-MAD, 2 runs (81 to 97 atoms): 1,567 to 1,829 s each on 16 vCPUs (AMD EPYC, Intel Xeon).", "a search for a fragment's poses among spectators with the learned potential PET-MAD (97 atoms): 711 s on 16 vCPUs (Intel Xeon).", "rev-vdW-DF2 search for a saddle and its ends in our DFT code, with the learned potential PET-MAD choosing the steps (97 atoms): 1,176 s on 16 vCPUs (Intel Xeon).", "r²SCAN+rVV10 single point on a slab in our DFT code, with a search for lower electronic states, 2 runs (80 to 97 atoms): 114 to 130 s each on 16 vCPUs (AMD EPYC).", "optB88-vdW single point on a slab in our DFT code, with a search for lower electronic states, 2 runs (80 to 97 atoms): 47 to 90 s each on 16 vCPUs (AMD EPYC, Intel Xeon).", "RPBE single point on a slab in our DFT code, with a search for lower electronic states, 2 runs (80 to 97 atoms): 35 to 65 s each on 16 vCPUs (AMD EPYC, Intel Xeon).", "rev-vdW-DF2 force constants of an adsorbate by finite differences in our DFT code, 3 runs (97 atoms): 346 to 1,029 s each on 16 vCPUs (AMD EPYC, Intel Xeon)."]}